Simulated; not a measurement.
{"formula": "Ca5Rh2", "space_group": "C2/c", "property": "surface energy and work function", "of": {"face": "(1 1 0)", "termination": "Ca, with Rh at 0.93 Å beneath it as cut"}, "method": {"name": "r²SCAN on a slab", "program": "dft", "known_error": "In our r²SCAN tests, work functions were 0.2 eV too low on average and up to 0.7 (37 faces of 16 crystals), and five elements' mean surface energies within 21% of measurement; compounds' are untested."}, "notes": ["The surface stress is rough: in our test on one face of a metal, it went from 0.8 to 1.9 N/m with the mesh and the thickness.", "The cut breaks 10.7 Ca–Ca (3.51 to 3.70 Å) and 9.2 Ca–Rh (2.87 to 3.08 Å) bonds per nm², for the two new faces together.", "The slab is bare and stoichiometric. A learned potential (PET-OMat) chose its cut and starting positions, from which r²SCAN relaxed it, with its middle held. A reconstruction may have been missed, and no other thickness was tried."], "structure": {"cell": {"a": 16.099, "b": 6.487, "c": 7.585, "beta": 97.4}, "sites": [["Ca", "4e", 0, 0.0732, 0.25], ["Ca", "8f", 0.0892, 0.3898, 0.9163], ["Ca", "8f", 0.216, 0.082, 0.3238], ["Rh", "8f", 0.1112, 0.2127, 0.5835]], "relaxed_in": "r²SCAN", "starting_structure": "a calculated one from the Alexandria database", "slab": {"atoms": 28, "thickness_A": 12.0, "surface_cell": {"a": 7.59, "b": 8.68, "gamma": 96.9}}}, "values": {"surface_energy_J_per_m2": 0.79, "work_function_eV": 2.74, "tensile_surface_stress_averaged_over_directions_N_per_m": 0.0, "outer_atoms_move_out_from_slab_middle_A": {"Ca": -0.46}}, "ground_state": {"method": "r²SCAN", "program": "dft", "energy_above_hull_meV_per_atom": 0, "magnetic_order": "none"}, "run_times": {"this_property": ["The learned potential PET-OMat, first guess at the structure, which DFT may not use (14 atoms): 7 s on 4 vCPUs (Intel Xeon).", "The learned potential PET-OMat, screening and relaxations of candidate slabs, 3 runs (at most 112 atoms): from 75 s (1 face) to 5.8 min (15 faces) on 16 vCPUs (AMD EPYC), summing to 8.7 min.", "r²SCAN relaxation in a fixed cell, 4 runs (cell with vacuum): from 25 s (28 atoms, 30 k-points, 4 steps) to 7.5 min (56 atoms, 15 k-points, 5 steps) on 16 vCPUs, summing to 16 min.", "r²SCAN single point, 5 runs: from 32 s (14 atoms, 648 k-points) to 6.1 min (56 atoms, 35 k-points, cell with vacuum) on 16 vCPUs, summing to 11 min.", "r²SCAN single point, 2 runs: 5 s (28 atoms, 315 k-points) and 8 s (56 atoms, 35 k-points, cell with vacuum) on one H100 GPU.", "Together these used 9.5 vCPU-hours and 14 s of an H100.", "These runs were for 4 cuts of its faces together."]}}